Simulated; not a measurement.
{"formula": "Hf3Ir2PdAl3", "space_group": "P-62m", "property": "Mössbauer parameters", "of": {"nucleus": "193Ir"}, "method": {"name": "r²SCAN", "program": "dft", "known_error": "These runs use's own PAW data, which differ from the ground state's."}, "notes": ["Spin–orbit coupling is left out, which can move the gradients at and beside Hf and Ir. In our tests it moved some heavy elements' by next to nothing, and Bi's in Bi₂Se₃ by over half."], "structure": {"cell": {"a": 7.263, "c": 3.356}, "sites": [["Hf", "3f", 0.4033, 0, 0], ["Ir", "2d", "1/3", "2/3", 0.5], ["Pd", "1a", 0, 0, 0], ["Al", "3g", 0.7358, 0, 0.5]], "relaxed_in": "r²SCAN", "starting_structure": "a calculated one from the Open Quantum Materials Database"}, "values": {"sites": {"Ir": {"isomer_shift_mm_per_s": 1.63, "quadrupole_splitting_mm_per_s": 7.01, "Vzz_1e21_V_per_m2": 45.5, "asymmetry": 0, "Vzz_axis": "along c"}}}, "ground_state": {"method": "r²SCAN", "program": "dft", "energy_above_hull_meV_per_atom": 0, "magnetic_order": "none"}, "notes_on_the_results": {"notes": ["The parameters are for atoms at rest. Velocities are for the γ ray of 73 keV. The splitting has the sign of eQVzz, for the ground level's tabulated quadrupole moment Q of +751 mb (Stone, IAEA, INDC(NDS)-0833, 2021).", "By Löwdin's projections in the DFT code, Ir's d orbitals hold 7.99 electrons, and dxy + dx²−y² − (dxz + dyz)/2 − dz² is +0.03, with z along the axis of Vzz. These counts move charge from anions to cations, so they compare only between sites with like neighbours, and to about 0.03 electron. A positive imbalance makes Vzz more positive, but uneven p orbitals, which aren't counted, often outweigh it.", "The isomer shift is against Ir metal, from the density at the nucleus by a straight line that is fitted to the measured shifts of 7 sites. So few sites make the known error itself unsure, and five of them are complex ions, which we calculated in salts of our own choice."]}, "run_times": {"this_property": ["r²SCAN single point with electric field gradients (9 atoms, 3,456 k-points): 1.8 min on 4 vCPUs (Intel Xeon).", "r²SCAN single point with electric field gradients on a coarser k-mesh as a check (9 atoms, 1,539 k-points): 52 s on 4 vCPUs (Intel Xeon).", "r²SCAN single point (9 atoms, 735 k-points): 35 s on 4 vCPUs (AMD EPYC).", "Together these used 13 vCPU-minutes."]}}